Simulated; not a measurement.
{"formula": "MnIrPd6", "space_group": "Fm-3m", "property": "altermagnetism and spin splitting", "method": {"name": "r²SCAN", "program": "dft", "known_error": "Its classing of a given order agreed with a second analysis for all 137 antiferromagnets in our tests, so it is as sure as the calculated order and structure."}, "notes": ["The values leave out spin–orbit coupling.", "The remaining notes are on the crystal's structure and ground state.", "r²SCAN can give a metal moments that are too large, or that the real one lacks, and can choose the wrong order."], "structure": {"cell": {"a": 7.788}, "sites": [["Mn", "4a", 0, 0, 0], ["Ir", "4b", 0.5, 0.5, 0.5], ["Pd", "24d", 0, 0.25, 0.25]], "relaxed_in": "r²SCAN", "starting_structure": "a calculated one from the Open Quantum Materials Database"}, "values": {"is_altermagnet": false, "largest_spin_moment_within_a_sphere_μB": 4.27}, "ground_state": {"method": "r²SCAN", "program": "dft", "energy_above_hull_meV_per_atom": 58, "magnetic_order": "antiferromagnetic"}, "notes_on_the_results": {"notes": ["In the calculated order, spins are opposed in 2/3 of the Mn–Mn pairs at 5.51 Å and in none at 7.79 Å. The real crystal's pattern can be another.", "It isn't an altermagnet, since a translation takes one spin's atoms to the other's, which makes the two spins' bands the same at every k-point. None of the orders that were searched is one."]}}